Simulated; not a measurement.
{"formula": "Y2Be2GeO7", "space_group": "P-42_1m", "property": "shifts of the vibrations at Γ with pressure", "method": {"name": "harmonic modes at Γ, from force constants by perturbation theory in r²SCAN, in cells with 2% less and more volume, with the shape and atoms relaxed", "program": "The DFT code, with our own scripts for the modes and their slopes", "known_error": "In our tests on 14 insulators without moments, half of 62 measured slopes, all under 10 cm⁻¹ per GPa, were met within 0.4, and nine in ten within 1.1."}, "notes": ["A Grüneisen parameter is −d ln ν/d ln V, and a slope is that times the frequency over the bulk modulus, both at zero pressure and 0 K.", "In our tests, two codes' Grüneisen parameters differed by up to 0.15 for lines above 170 cm⁻¹, and mostly by up to 0.4 for those from 90 to 150, and none under 90 was compared. For a line near 90 cm⁻¹ that pressure softens fast, they were −5.9 and −4.4.", "Polar modes are taken at their transverse frequencies.", "The remaining notes are on the crystal's structure and ground state.", "The gap in r²SCAN is typically 20 to 30% too narrow, by our tests."], "values": {"highest_mode_slope_cm-1_per_GPa": 8.5, "highest_mode_gruneisen_parameter": 1.44, "least_gruneisen_parameter_of_modes_from_50_cm-1": 0.61, "modes": [{"frequency_cm-1": 110, "symmetry": "E", "allowed_in": "Raman and infrared", "gruneisen_parameter": 2.6, "slope_cm-1_per_GPa": 1.7, "kinetic_energy_and_motion": "Y 64%, O 23%"}, {"frequency_cm-1": 115, "symmetry": "B1", "allowed_in": "Raman", "gruneisen_parameter": 2.9, "slope_cm-1_per_GPa": 2.0, "kinetic_energy_and_motion": "Y 85%"}, {"frequency_cm-1": 138, "symmetry": "A2", "allowed_in": "neither Raman nor infrared", "gruneisen_parameter": 4.7, "slope_cm-1_per_GPa": 3.9, "kinetic_energy_and_motion": "Y 74%, O 26%"}, {"frequency_cm-1": 142, "symmetry": "A1", "allowed_in": "Raman", "gruneisen_parameter": 3.0, "slope_cm-1_per_GPa": 2.6, "kinetic_energy_and_motion": "Y 98%"}, {"frequency_cm-1": 153, "symmetry": "E", "allowed_in": "Raman and infrared", "gruneisen_parameter": 1.7, "slope_cm-1_per_GPa": 1.6, "kinetic_energy_and_motion": "Y 61%, Ge 24%"}, {"frequency_cm-1": 185, "symmetry": "B1", "allowed_in": "Raman", "gruneisen_parameter": 1.0, "slope_cm-1_per_GPa": 1.1, "kinetic_energy_and_motion": "Ge 59%, O 26%"}, {"frequency_cm-1": 193, "symmetry": "E", "allowed_in": "Raman and infrared", "gruneisen_parameter": 2.14, "slope_cm-1_per_GPa": 2.5, "kinetic_energy_and_motion": "Y 51%, Ge 26%, O 19%"}, {"frequency_cm-1": 197, "symmetry": "A1", "allowed_in": "Raman", "gruneisen_parameter": 0.89, "slope_cm-1_per_GPa": 1.1, "kinetic_energy_and_motion": "Y 76%, O 21%"}, {"frequency_cm-1": 216, "symmetry": "E", "allowed_in": "Raman and infrared", "gruneisen_parameter": 1.01, "slope_cm-1_per_GPa": 1.3, "kinetic_energy_and_motion": "Y 39%, Ge 30%, O 28%"}, {"frequency_cm-1": 220, "symmetry": "B2", "allowed_in": "Raman and infrared", "gruneisen_parameter": 1.42, "slope_cm-1_per_GPa": 1.9, "kinetic_energy_and_motion": "Y 45%, Ge 31%, O 24%"}, {"frequency_cm-1": 256, "symmetry": "B2", "allowed_in": "Raman and infrared", "gruneisen_parameter": 1.21, "slope_cm-1_per_GPa": 1.9, "kinetic_energy_and_motion": "Y 69%, O 17%"}, {"frequency_cm-1": 260, "symmetry": "E", "allowed_in": "Raman and infrared", "gruneisen_parameter": 1.68, "slope_cm-1_per_GPa": 2.6, "kinetic_energy_and_motion": "O 70%, Y 21%"}, {"frequency_cm-1": 265, "symmetry": "B1", "allowed_in": "Raman", "gruneisen_parameter": 1.13, "slope_cm-1_per_GPa": 1.8, "kinetic_energy_and_motion": "O 94%"}, {"frequency_cm-1": 269, "symmetry": "A2", "allowed_in": "neither Raman nor infrared", "gruneisen_parameter": 1.29, "slope_cm-1_per_GPa": 2.1, "kinetic_energy_and_motion": "O 68%, Y 23%"}, {"frequency_cm-1": 271, "symmetry": "E", "allowed_in": "Raman and infrared", "gruneisen_parameter": 1.2, "slope_cm-1_per_GPa": 2.0, "kinetic_energy_and_motion": "O 91%"}, {"frequency_cm-1": 297, "symmetry": "A1", "allowed_in": "Raman", "gruneisen_parameter": 2.13, "slope_cm-1_per_GPa": 3.8, "kinetic_energy_and_motion": "O 76%, Y 21%"}, {"frequency_cm-1": 300, "symmetry": "A2", "allowed_in": "neither Raman nor infrared", "gruneisen_parameter": 1.25, "slope_cm-1_per_GPa": 2.3, "kinetic_energy_and_motion": "O 95%"}, {"frequency_cm-1": 300, "symmetry": "E", "allowed_in": "Raman and infrared", "gruneisen_parameter": 0.76, "slope_cm-1_per_GPa": 1.4, "kinetic_energy_and_motion": "O 77%"}, {"frequency_cm-1": 317, "symmetry": "A1", "allowed_in": "Raman", "gruneisen_parameter": 1.08, "slope_cm-1_per_GPa": 2.1, "kinetic_energy_and_motion": "O 88%"}, {"frequency_cm-1": 322, "symmetry": "B2", "allowed_in": "Raman and infrared", "gruneisen_parameter": 0.8, "slope_cm-1_per_GPa": 1.6, "kinetic_energy_and_motion": "O 51%, Y 24%, Ge 17%"}, {"frequency_cm-1": 326, "symmetry": "E", "allowed_in": "Raman and infrared", "gruneisen_parameter": 0.87, "slope_cm-1_per_GPa": 1.7, "kinetic_energy_and_motion": "O 74%, Ge 21%"}, {"frequency_cm-1": 343, "symmetry": "B1", "allowed_in": "Raman", "gruneisen_parameter": 1.04, "slope_cm-1_per_GPa": 2.2, "kinetic_energy_and_motion": "O 91%"}, {"frequency_cm-1": 351, "symmetry": "A1", "allowed_in": "Raman", "gruneisen_parameter": 1.08, "slope_cm-1_per_GPa": 2.3, "kinetic_energy_and_motion": "O 94%"}, {"frequency_cm-1": 353, "symmetry": "E", "allowed_in": "Raman and infrared", "gruneisen_parameter": 1.34, "slope_cm-1_per_GPa": 2.9, "kinetic_energy_and_motion": "O 88%"}, {"frequency_cm-1": 384, "symmetry": "B2", "allowed_in": "Raman and infrared", "gruneisen_parameter": 1.24, "slope_cm-1_per_GPa": 2.9, "kinetic_energy_and_motion": "O 89%"}, {"frequency_cm-1": 394, "symmetry": "E", "allowed_in": "Raman and infrared", "gruneisen_parameter": 1.02, "slope_cm-1_per_GPa": 2.4, "kinetic_energy_and_motion": "O 83%"}, {"frequency_cm-1": 441, "symmetry": "B2", "allowed_in": "Raman and infrared", "gruneisen_parameter": 1.03, "slope_cm-1_per_GPa": 2.8, "kinetic_energy_and_motion": "O 85%"}, {"frequency_cm-1": 463, "symmetry": "A2", "allowed_in": "neither Raman nor infrared", "gruneisen_parameter": 0.86, "slope_cm-1_per_GPa": 2.4, "kinetic_energy_and_motion": "O 98%"}, {"frequency_cm-1": 471, "symmetry": "B1", "allowed_in": "Raman", "gruneisen_parameter": 0.61, "slope_cm-1_per_GPa": 1.7, "kinetic_energy_and_motion": "O 91%"}, {"frequency_cm-1": 481, "symmetry": "E", "allowed_in": "Raman and infrared", "gruneisen_parameter": 1.0, "slope_cm-1_per_GPa": 2.9, "kinetic_energy_and_motion": "O 83%"}, {"frequency_cm-1": 482, "symmetry": "A1", "allowed_in": "Raman", "gruneisen_parameter": 1.0, "slope_cm-1_per_GPa": 2.9, "kinetic_energy_and_motion": "O 97%"}, {"frequency_cm-1": 491, "symmetry": "B2", "allowed_in": "Raman and infrared", "gruneisen_parameter": 1.03, "slope_cm-1_per_GPa": 3.1, "kinetic_energy_and_motion": "O 90%"}, {"frequency_cm-1": 526, "symmetry": "E", "allowed_in": "Raman and infrared", "gruneisen_parameter": 1.07, "slope_cm-1_per_GPa": 3.4, "kinetic_energy_and_motion": "O 81%"}, {"frequency_cm-1": 583, "symmetry": "E", "allowed_in": "Raman and infrared", "gruneisen_parameter": 1.12, "slope_cm-1_per_GPa": 3.9, "kinetic_energy_and_motion": "O 57%, Be 42%"}, {"frequency_cm-1": 615, "symmetry": "B1", "allowed_in": "Raman", "gruneisen_parameter": 1.19, "slope_cm-1_per_GPa": 4.4, "kinetic_energy_and_motion": "Be 87%; stretches Be–O"}, {"frequency_cm-1": 629, "symmetry": "B2", "allowed_in": "Raman and infrared", "gruneisen_parameter": 1.01, "slope_cm-1_per_GPa": 3.8, "kinetic_energy_and_motion": "O 97%"}, {"frequency_cm-1": 633, "symmetry": "A1", "allowed_in": "Raman", "gruneisen_parameter": 0.88, "slope_cm-1_per_GPa": 3.4, "kinetic_energy_and_motion": "O 95%"}, {"frequency_cm-1": 639, "symmetry": "A2", "allowed_in": "neither Raman nor infrared", "gruneisen_parameter": 0.94, "slope_cm-1_per_GPa": 3.6, "kinetic_energy_and_motion": "Be 67%, O 31%"}, {"frequency_cm-1": 668, "symmetry": "E", "allowed_in": "Raman and infrared", "gruneisen_parameter": 0.81, "slope_cm-1_per_GPa": 3.3, "kinetic_energy_and_motion": "Be 68%, O 29%; stretches Be–O"}, {"frequency_cm-1": 750, "symmetry": "A1", "allowed_in": "Raman", "gruneisen_parameter": 1.06, "slope_cm-1_per_GPa": 4.8, "kinetic_energy_and_motion": "Be 73%, O 27%; stretches Be–O"}, {"frequency_cm-1": 770, "symmetry": "E", "allowed_in": "Raman and infrared", "gruneisen_parameter": 1.34, "slope_cm-1_per_GPa": 6.3, "kinetic_energy_and_motion": "O 64%, Be 29%; stretches Be–O"}, {"frequency_cm-1": 772, "symmetry": "E", "allowed_in": "Raman and infrared", "gruneisen_parameter": 1.2, "slope_cm-1_per_GPa": 5.6, "kinetic_energy_and_motion": "O 72%, Be 18%"}, {"frequency_cm-1": 780, "symmetry": "B1", "allowed_in": "Raman", "gruneisen_parameter": 1.16, "slope_cm-1_per_GPa": 5.5, "kinetic_energy_and_motion": "O 85%"}, {"frequency_cm-1": 788, "symmetry": "B2", "allowed_in": "Raman and infrared", "gruneisen_parameter": 1.09, "slope_cm-1_per_GPa": 5.2, "kinetic_energy_and_motion": "Be 80%, O 18%; stretches Be–O"}, {"frequency_cm-1": 831, "symmetry": "B2", "allowed_in": "Raman and infrared", "gruneisen_parameter": 1.08, "slope_cm-1_per_GPa": 5.4, "kinetic_energy_and_motion": "O 85%"}, {"frequency_cm-1": 836, "symmetry": "E", "allowed_in": "Raman and infrared", "gruneisen_parameter": 0.95, "slope_cm-1_per_GPa": 4.8, "kinetic_energy_and_motion": "O 65%, Be 26%"}, {"frequency_cm-1": 855, "symmetry": "A2", "allowed_in": "neither Raman nor infrared", "gruneisen_parameter": 0.92, "slope_cm-1_per_GPa": 4.8, "kinetic_energy_and_motion": "O 81%, Be 18%"}, {"frequency_cm-1": 855, "symmetry": "A1", "allowed_in": "Raman", "gruneisen_parameter": 1.11, "slope_cm-1_per_GPa": 5.7, "kinetic_energy_and_motion": "O 80%, Be 20%; stretches Be–O"}, {"frequency_cm-1": 902, "symmetry": "A1", "allowed_in": "Raman", "gruneisen_parameter": 1.14, "slope_cm-1_per_GPa": 6.2, "kinetic_energy_and_motion": "Be 79%, O 21%; stretches Be–O"}, {"frequency_cm-1": 913, "symmetry": "B2", "allowed_in": "Raman and infrared", "gruneisen_parameter": 1.15, "slope_cm-1_per_GPa": 6.4, "kinetic_energy_and_motion": "Be 84%, O 15%; stretches Be–O"}, {"frequency_cm-1": 978, "symmetry": "E", "allowed_in": "Raman and infrared", "gruneisen_parameter": 1.44, "slope_cm-1_per_GPa": 8.5, "kinetic_energy_and_motion": "O 51%, Be 47%; stretches Be–O"}], "bulk_modulus_GPa": 165, "percent_change_of_axes_for_1_percent_of_volume": {"a": 0.32, "c": 0.37}}, "structure": {"cell": {"a": 7.393, "c": 4.785}, "sites": [["Y", "4e", 0.1585, 0.6585, 0.4949], ["Be", "4e", 0.3648, 0.8648, 0.0479], ["Ge", "2a", 0, 0, 0], ["O", "2c", 0, 0.5, 0.8138], ["O", "4e", 0.3577, 0.8577, 0.7182], ["O", "8f", 0.0814, 0.1711, 0.7842]], "relaxed_in": "r²SCAN", "starting_structure": "a measured one from the Crystallography Open Database"}, "ground_state": {"method": "r²SCAN", "program": "dft", "energy_above_hull_meV_per_atom": 0, "magnetic_order": "none"}, "notes_on_the_results": {"notes": ["A separate calculation of its harmonic spectrum, by frozen waves, found no imaginary mode at its own wavevectors."]}, "run_times": {"this_property": ["r²SCAN relaxation in a fixed cell, 5 runs (24 atoms, 144 k-points): from 17 s (3 steps) to 24 s (4 steps) on 16 vCPUs (AMD EPYC), summing to 1.7 min.", "r²SCAN DFPT Γ-point phonons with their ground state, 3 runs (24 atoms, 45 k-points): 51 to 91 s each on 16 vCPUs (Intel Xeon), summing to 3.4 min.", "Together these used 82 vCPU-minutes."]}}